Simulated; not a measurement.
{"formula": "LiIn", "space_group": "Fd-3m", "property": "Bader charges", "method": {"name": "r²SCAN, with Bader's analysis of the density", "program": "our DFT code", "known_error": "In our tests on over 100 crystals, our DFT code's and VASP's mean charges of an element differed by 0.01 e in the median, and by about 0.3 e at most, in perchlorates, where our DFT code's match a calculation with all the electrons."}, "notes": ["A Bader charge is not an oxidation state: in a salt it's usually smaller, and in an alloy it also counts how the atoms share the space.", "Our own script averages the atoms' charges, and gives any maximum of the density on a bond between two like atoms of a non-metal or metalloid to those atoms.", "Electrons between the atoms, as in an electride, count as an atom's unless the density has a maximum there.", "The remaining notes are on the crystal's structure and ground state.", "A real form can lie above another if it is made at high pressure or temperature. DFT can also misrank two forms, as r²SCAN puts rutile above anatase, and hcp Co above bcc."], "structure": {"origin_choice": 2, "cell": {"a": 6.827}, "sites": [["Li", "8a", 0.125, 0.125, 0.125], ["In", "8b", 0.375, 0.375, 0.375]], "relaxed_in": "r²SCAN", "starting_structure": "a measured one from the Crystallography Open Database"}, "values": {"mean_charges_e": {"Li": 0.87, "In": -0.87}, "mean_basin_volumes_Å3": {"Li": 4.1, "In": 35.6}}, "ground_state": {"method": "r²SCAN", "program": "our DFT code", "energy_above_hull_meV_per_atom": 12, "magnetic_order": "none"}, "notes_on_the_results": {"notes": ["The remaining notes are on the crystal's structure and ground state.", "Another structure of this formula, one from Alexandria in space group Pnma, lies 9 meV per atom below the crystal."]}, "run_times": {"this_property": ["Our DFT code, r²SCAN single point with Bader charges (4 atoms, 14×14×14 k-mesh): 7 s on 4 vCPUs (AMD EPYC)."]}}